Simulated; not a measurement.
{"formula": "In2TaCl6", "space_group": "I4/mmm", "property": "effective masses", "method": {"name": "r²SCAN+rVV10 without spin–orbit coupling or phonons, as the bare bands' conductivity masses, averaged over each edge's carriers at 300 K", "program": "The DFT code and BoltzTraP2 26.3.1", "known_error": "We have no test on magnets, whose masses depend strongly on the functional."}, "notes": ["A carrier's mass is the harmonic mean over directions.", "The distance to the next band is the least at one k-point, among the states within 0.1 eV of the edge.", "Spin–orbit coupling on its heavy atoms can change the masses markedly.", "The moments are held in their order, which a real crystal may have lost at 300 K. Another order, even of nearly the same energy, can halve or double a heavy mass.", "Values are capped at 50 mₑ. A heavier mass is only rough, and the interpolation's noise can make it far too light.", "The remaining notes are on the crystal's structure and ground state.", "Without a U, the gap in r²SCAN+rVV10 of a compound with moments on an open d shell can be several times too narrow.", "The magnetic orders were compared without spin–orbit coupling, which is strong on Ta, and can change which is lowest.", "r²SCAN+rVV10 can choose the wrong magnetic order, or give one to a crystal that really has none."], "caution": "Some of these results are doubtful; see the notes after them.", "structure": {"cell": {"a": 7.196, "c": 9.153}, "sites": [["In", "4d", 0, 0.5, 0.25], ["Ta", "2a", 0, 0, 0], ["Cl", "4e", 0, 0, 0.2575], ["Cl", "8h", 0.2386, 0.2386, 0]], "relaxed_in": "r²SCAN+rVV10", "starting_structure": "a calculated one, made by putting other elements into a structure from the Materials Project or the Crystallography Open Database and relaxing it with the learned potential PET-OMat"}, "values": {"electron_mass_mₑ": 1.8, "electron_masses_by_direction_mₑ": {"in the ab plane": 2.0, "along c": 1.5}, "electron_density_of_states_mass_mₑ": 3.2, "effective_density_of_conduction_states_at_300_K_per_cm3": 1.4e+20, "distance_to_the_next_conduction_band_of_its_spin_eV": 0.0, "hole_mass_mₑ": 2.1, "hole_masses_by_direction_mₑ": {"in the ab plane": 1.4, "along c": "over 50"}, "hole_density_of_states_mass_mₑ": 3.4, "effective_density_of_valence_states_at_300_K_per_cm3": 1.6e+20, "distance_to_the_next_valence_band_of_its_spin_eV": 2.31}, "ground_state": {"method": "r²SCAN+rVV10", "program": "dft", "energy_above_hull_meV_per_atom": 46, "magnetic_order": "antiferromagnetic"}, "notes_on_the_results": {"notes": ["Two bands of one spin meet at the conduction bottom, to within 5 meV.", "Holes: 1.41 mₑ in the ab plane and 6900 along c, with a harmonic mean of 2.12. Their density-of-states mass, with all bands and valleys, is 3.37 mₑ. At the edge's own wavevector, the next band of its spin lies 2.35 eV lower. Among the states within 0.1 eV of the edge, that vertical distance falls to about 2.31 eV.", "The gap of these bands, 0.23 eV, is well under HSE06's, 1.18, so their edges may be other states than the real ones, or have other shapes.", "The magnetic cell is twice as large as the crystal's primitive cell. That folds the bands, so the next band can be the same one, brought from another wavevector.", "The remaining notes are on the crystal's structure and ground state.", "The crystal's relaxation began in space group Fm-3m with 9 atoms in the primitive cell, and didn't keep that symmetry."]}, "run_times": {"this_property": ["r²SCAN+rVV10 single point with band energies, 5 runs (18 atoms, 96 k-points, spin-polarised): from 15 s (bands at 159 k-points) to 46 s (bands at 116 k-points) on 16 vCPUs, summing to 2.2 min.", "BoltzTraP2, band interpolation and Boltzmann transport (18 atoms, 6 bands, 259 irreducible k-points): 3 s on 4 vCPUs (AMD EPYC).", "Together these used 36 vCPU-minutes."]}}